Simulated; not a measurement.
{"formula": "SrNiGe", "space_group": "Pnma", "property": "surface energy and work function", "of": {"face": "(1 0 1)", "termination": "Sr, with Ge at 1.10 Å beneath it as cut"}, "method": {"name": "r²SCAN on a slab", "program": "dft", "known_error": "In our r²SCAN tests, work functions were 0.2 eV too low on average and up to 0.7 (37 faces of 16 crystals), and five elements' mean surface energies within 21% of measurement; compounds' are untested."}, "notes": ["The slab has no spin, so any moment that Ni would take up at the face is left out.", "The surface stress is rough: in our test on one face of a metal, it went from 0.8 to 1.9 N/m with the mesh and the thickness.", "The cut breaks 18.9 Sr–Ge (3.40 to 3.60 Å), 15.1 Sr–Ni (2.97 to 3.39 Å) and 3.8 Sr–Sr (3.74 Å) bonds per nm², for the two new faces together.", "The slab is bare and stoichiometric. A learned potential (PET-OMat) chose its cut and starting positions, from which r²SCAN relaxed it. A reconstruction may have been missed, and no other thickness was tried."], "values": {"surface_energy_J_per_m2": 0.77, "work_function_eV": 2.25, "tensile_surface_stress_averaged_over_directions_N_per_m": 0.7, "outer_atoms_move_out_from_slab_middle_A": {"Sr": -0.28}}, "structure": {"cell": {"a": 5.72, "b": 4.142, "c": 11.416}, "sites": [["Sr", "4c", 0.1199, 0.25, 0.1443], ["Ni", "4c", 0.0992, 0.25, 0.4563], ["Ge", "4c", 0.3656, 0.25, 0.8733]], "relaxed_in": "r²SCAN", "starting_structure": "a measured one from the Crystallography Open Database", "slab": {"atoms": 36, "thickness_A": 15.3, "surface_cell": {"a": 4.14, "b": 12.77, "gamma": 90.0}}}, "ground_state": {"method": "r²SCAN", "program": "dft", "energy_above_hull_meV_per_atom": 0, "magnetic_order": "none"}, "run_times": {"this_property": ["The learned potential PET-OMat, first guess at the structure, which DFT may not use (12 atoms): 8 s on 4 vCPUs (AMD EPYC).", "The learned potential PET-OMat, screening and relaxations of candidate slabs, 3 runs (at most 112 atoms): from 49 s (1 face) to 4.8 min (15 faces) on 16 vCPUs (AMD EPYC), summing to 6.7 min.", "r²SCAN relaxation in a fixed cell, 2 runs (cell with vacuum, 5 steps): 15 s (12 atoms, 63 k-points) and 89 s (24 atoms, 36 k-points) on 16 vCPUs (AMD EPYC).", "r²SCAN relaxation in a fixed cell (36 atoms, 27 k-points, cell with vacuum, 5 steps): 4 s on one H100 GPU.", "r²SCAN single point, 3 runs (12 atoms): from 46 s (140 k-points, cell with vacuum) to 75 s (910 k-points) on 4 vCPUs, summing to 2.9 min.", "r²SCAN single point, 2 runs: 25 s (12 atoms, 840 k-points) and 76 s (24 atoms, 70 k-points, cell with vacuum) on 16 vCPUs.", "r²SCAN single point (36 atoms, 70 k-points, cell with vacuum): 4 s on one H100 GPU.", "Together these used 2.9 vCPU-hours and 9 s of an H100.", "These runs were for 3 cuts of its faces together."]}}